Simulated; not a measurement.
{"film": "amorphous InGaZnO₄ of low density (5.24 g/cm³)", "defect": "an oxygen vacancy", "method": "Plane-wave PAW DFT in VASP 6.6.1, with the potentials In_d, Ga_d_GW, Zn, O and H, at 450 eV, in a periodic amorphous cell of about 72 metal atoms, made self-consistent at the one k-point (¼, ¼, ¼). Each run begins with a rough one in PBEsol, which in a charged cell gives a BRMIX warning, as it starts from neutral atoms. Every run is a single point at a structure that r²SCAN relaxed in our DFT code, in a cell that a learned potential had quenched. A defect's structure is a minimum from a search about one site. It needn't be the lowest there, nor its charge the stable one. The cell has one defect for about 100 O, and a uniform background cancels any charge. Its O are matched to the perfect film's by the least movement, which also names any vacant site, and a distance from the defect is from the nearest of that site and its H. r²SCAN and LAK are meta-GGAs, and HSE06 is a screened hybrid. A quadrupole coupling, as NMR sees it, is C_Q = eQV_zz/h, where V_zz is the largest principal value in size of the electric field gradient at the nucleus, with the atoms at rest and no spin. η is that tensor's asymmetry, from 0 to 1, and near 1 the sign of C_Q means little. Q is 2.85783 for ²H, −25.58 for ¹⁷O, 772 for ¹¹⁵In, 107 for ⁷¹Ga and 122 for ⁶⁷Zn, in mb (Pyykkö, Mol. Phys. 116, 1328, 2018), the last good to 8%. The cores are frozen, so their polarisation is left out. The atoms described are any H, any hydroxyl's O, the nearest metal to any H on metal and, where electrons are trapped, the nearby metal or pair of metals whose spheres gain most s electrons in r²SCAN. Beside an H, those must also match the metals that hold the electrons in our DFT code. If that leaves no O or no metal, the most changed one is added, which is that within 4 Å whose 1s level the defect moves most, up or down. In, Ga and Zn count as bonded to O within 2.65, 2.35 and 2.5 Å, and to H within 2.45, 2.2 and 2.25, and H to O within 1.3.", "film's_making": "The film is modelled by 8 cubic, periodic and stoichiometric cells of 168 atoms, with no surface and no hydrogen of their own. A learned potential cooled each from a melt, at 10 K/ps from 1,900 to 700 K, in a swollen box that it then released, which left it less dense, with wider voids. r²SCAN relaxed the cells to zero pressure, though a cube keeps a shear stress of about 1 GPa, and aged them: it put a vacancy (neutral, and +2) or a proton at each O, or a hydride beside each metal atom, relaxed, undid that and relaxed again, and kept any form that was over 0.04 eV lower with no O–O or metal–metal bond. A wider search can still find lower ones. A sputtered or ALD film isn't made so, and its structure may differ.", "known_errors": "Against PySCF's r²SCAN with all electrons in 11 small molecules, the gradients at In, Ga and Zn were on average 10 to 12% too small with the usual potentials, and 2 to 4% with semicore ones, which free the next s and p shells. With either they were about 4% too small at O, and 3% too large at H. In four cells of amorphous InGaZnO₄, semicore potentials raised In's by 10%, Ga's by 9% and Zn's by 4%. No value here is corrected for that. In five defects' cells with the usual potentials, a cutoff of 600 eV or four k-points moved an element's in r²SCAN by under 1% on average. No larger cell was tried, and no second code has repeated a film.", "lab_check": "Against seven measured couplings of Zn, Ga and O in crystalline oxides and hydroxides, r²SCAN's median miss was 20%, which misses our bar of 15%, LAK's 20% and HSE06's 18%. r²SCAN's were 20 to 26% too small at three Ga, 43% at the one Zn, and up to 17% too large at three O. With semicore potentials, which we tried afterwards, its median miss was 18%. We found none at In or H, or in a film.", "series": "Quadrupole couplings: oxygen vacancies in amorphous InGaZnO₄ of low density (5.24 g/cm³)", "cell": {"name": "cell 8, site 141", "atoms_with_no_defect": "In24 Ga24 Zn24 O96", "side_Å": 13.34, "film's_density_g/cm³": 5.24}, "charge": "0", "metals_about_the_vacant_site_in_the_perfect_film": "Ga2Zn", "atoms_within_4_Å_of_the_defect_or_described_below,_by_their_numbers_in_this_cell,_xyz_in_Å": "the vacant site: 0.00 0.00 0.00; Ga 46: -1.19 0.21 -0.80; Ga 33: 1.27 0.82 -0.40; Zn 63: 0.40 -1.41 1.62; O 72: -2.49 -0.29 0.40; O 95: 2.03 -1.63 0.69; O 114: -1.19 -0.73 -2.41; O 94: 2.42 0.02 -1.62; O 105: 1.02 2.55 -1.16; O 91: -1.82 1.86 -1.72; O 127: 2.59 1.63 0.69; O 149: -0.53 -0.61 3.05; Ga 38: -0.70 3.08 -0.92; In 23: 2.21 -2.02 -1.43; O 87: -1.17 3.00 0.88; O 160: -0.72 -3.04 1.37; Zn 52: -2.60 -2.20 0.77; O 85: 0.54 -3.48 -1.51", "nuclei": [{"nucleus": "¹⁷O of atom 95", "is": "the most changed O within 4 Å", "neighbours_(and_how_many_O_each_metal_has)": "Zn at 1.89 Å (3 O), In at 2.11 Å (5 O), In at 2.17 Å (5 O)", "from_the_defect_Å": 2.7, "in_the_perfect_film": "Zn at 1.95 Å (4 O), In at 2.08 Å (5 O), In at 2.13 Å (5 O)", "moved_from_there_Å": 0.07, "in_the_perfect_film_in_r²SCAN": {"C_Q_MHz": 5.0, "η": 0.62}, "C_Q_MHz": {"r²SCAN": 5.27, "LAK": 4.82, "HSE06": 5.49}, "η": {"r²SCAN": 0.23, "LAK": 0.22, "HSE06": 0.25}}, {"nucleus": "⁷¹Ga of atom 33", "is": "a metal with a share of the trapped electrons", "neighbours": "O at 1.86, 1.89 and 1.91 Å; nearest metal Ga at 2.57 Å", "from_the_defect_Å": 1.57, "in_the_perfect_film": "O at 1.81, 1.82, 1.84 and 1.86 Å; nearest metal In at 3.10 Å", "moved_from_there_Å": 0.27, "s_electrons_gained_in_r²SCAN": 0.07, "in_the_perfect_film_in_r²SCAN": {"C_Q_MHz": 18.3, "η": 0.41}, "C_Q_MHz": {"r²SCAN": -17.8, "LAK": -19.2, "HSE06": -18.9}, "η": {"r²SCAN": 0.94, "LAK": 0.87, "HSE06": 0.91}}, {"nucleus": "⁷¹Ga of atom 46", "is": "a metal with a share of the trapped electrons", "neighbours": "O at 1.84, 1.87 and 1.99 Å; nearest metal Ga at 2.57 Å", "from_the_defect_Å": 1.45, "in_the_perfect_film": "O at 1.80, 1.83, 1.84 and 1.92 Å; nearest metal Ga at 3.02 Å", "moved_from_there_Å": 0.42, "s_electrons_gained_in_r²SCAN": 0.07, "in_the_perfect_film_in_r²SCAN": {"C_Q_MHz": -18.6, "η": 0.68}, "C_Q_MHz": {"r²SCAN": 20.8, "LAK": 21.6, "HSE06": 21.6}, "η": {"r²SCAN": 0.48, "LAK": 0.43, "HSE06": 0.47}}], "other_atoms_within_4_Å": {"columns": "the atom (and its neighbours), its distance from the defect in Å, C_Q in MHz in the perfect film in r²SCAN, the same here in r²SCAN, LAK and HSE06, and η here in r²SCAN", "rows": ["Zn 63 (3 O, was 4 O) 2.18 -22.3 45.9 46.6 46.4 0.67", "O 72 (GaZn2) 2.54 4.80 4.54 4.12 4.73 0.51", "O 114 (In2Ga) 2.79 5.37 5.40 4.89 5.71 0.33", "O 94 (In2Ga) 2.91 5.74 5.94 5.47 6.17 0.23", "O 105 (InGa2) 2.98 4.21 3.80 3.50 3.98 0.44", "O 91 (In2Ga2) 3.12 3.68 3.76 3.52 3.91 0.03", "O 127 (In3Ga) 3.14 -2.22 2.48 2.28 2.61 0.91", "O 149 (In2Zn2) 3.16 -1.11 -1.60 -1.45 -1.67 0.73", "Ga 38 (4 O) 3.29 -7.5 -7.8 -7.9 -8.1 0.88", "In 23 (5 O) 3.32 250 256 251 269 0.85", "O 87 (Ga2Zn) 3.34 3.97 3.88 3.65 4.00 0.84", "O 160 (GaZn3) 3.41 2.07 2.26 2.07 2.34 0.50", "Zn 52 (4 O) 3.49 29.4 28.3 28.7 28.7 0.55", "O 85 (In3Ga) 3.83 -2.60 -2.64 -2.47 -2.80 0.70"]}, "run_times": ["r²SCAN ground state, with core levels and field gradients, in VASP, 2 runs (167 to 168 atoms): 531 to 573 s each on 16 vCPUs (AMD EPYC).", "LAK ground state, with core levels and field gradients, in VASP (167 atoms): 767 s on 16 vCPUs (AMD EPYC).", "HSE06 ground state, with core levels and field gradients, in VASP (167 atoms): 2,431 s on 16 vCPUs (AMD EPYC)."]}